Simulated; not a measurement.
{"formula": "BeSeO3·H2O", "space_group": "P2_12_12_1", "property": "infrared spectrum", "method": {"name": "r²SCAN, from the harmonic vibrations at Γ and the Born charges", "program": "dft", "known_error": "In our tests of r²SCAN on 200 measured infrared and Raman lines of 41 crystals, half of the frequencies were within 1.6% and nine in ten within 7%, soft ones worst, but no intensity was compared with a measurement."}, "notes": ["By symmetry, the optical modes are 24A, seen in Raman spectra alone; and 23B1 + 23B2 + 23B3, seen in both Raman and infrared spectra.", "Only a few kinds of bond are examined in naming a mode's motion, so it may also stretch others.", "The lines are at their harmonic, transverse frequencies. Stability away from Γ wasn't calculated. Intensities are areas, averaged over directions and for a mole of the formula as it's written. A relative one has the largest as 100, and is null where symmetry forbids the line. Brackets give the direction of the field that is absorbed. Only the main shares of the kinetic energy are given.", "Harmonic stretches of bonds to H lie several per cent above the real ones.", "The remaining notes are on the crystal's structure and ground state.", "The gap in r²SCAN is typically 20 to 30% too narrow, by our tests."], "caution": "Some of these results are doubtful; see the notes after them.", "structure": {"cell": {"a": 5.593, "b": 7.524, "c": 7.819}, "sites": [["Be", "4a", 0.114, 0.2383, 0.2323], ["H", "4a", 0.1325, 0.5918, 0.5588], ["H", "4a", 0.2269, 0.5381, 0.1845], ["Se", "4a", 0.2077, 0.0842, 0.5764], ["O", "4a", 0.091, 0.0874, 0.0836], ["O", "4a", 0.1614, 0.767, 0.2117], ["O", "4a", 0.21, 0.8302, 0.8841], ["O", "4a", 0.2336, 0.4152, 0.142]], "relaxed_in": "r²SCAN", "starting_structure": "a calculated one from the Materials Project"}, "values": {"infrared_active_lines": 69, "strongest_line_cm-1": 3362, "its_intensity_km_per_mol": 1427, "total_intensity_km_per_mol": 8139, "highest_polar_longitudinal_frequency_cm-1": 3409, "lines": [{"frequency_cm-1": 67, "symmetry": "A", "relative_intensity": null, "raman_active": true, "kinetic_energy": "Se 53%, O 46%"}, {"frequency_cm-1": 95, "symmetry": "A", "relative_intensity": null, "raman_active": true, "kinetic_energy": "Se 52%, O 44%"}, {"frequency_cm-1": 105, "symmetry": "B1 (∥ c)", "relative_intensity": 0, "raman_active": true, "kinetic_energy": "O 72%, Se 22%"}, {"frequency_cm-1": 106, "symmetry": "B3 (∥ a)", "relative_intensity": 0, "raman_active": true, "kinetic_energy": "O 56%, Se 42%"}, {"frequency_cm-1": 112, "symmetry": "B2 (∥ b)", "relative_intensity": 0, "raman_active": true, "kinetic_energy": "O 68%, Se 26%"}, {"frequency_cm-1": 113, "symmetry": "B1 (∥ c)", "relative_intensity": 0, "raman_active": true, "kinetic_energy": "O 66%, Se 32%"}, {"frequency_cm-1": 124, "symmetry": "B3 (∥ a)", "relative_intensity": 0, "raman_active": true, "kinetic_energy": "O 55%, Se 43%"}, {"frequency_cm-1": 128, "symmetry": "A", "relative_intensity": null, "raman_active": true, "kinetic_energy": "O 71%, Se 19%"}, {"frequency_cm-1": 130, "symmetry": "B2 (∥ b)", "relative_intensity": 0, "raman_active": true, "kinetic_energy": "O 58%, Se 40%"}, {"frequency_cm-1": 135, "symmetry": "B2 (∥ b)", "relative_intensity": 0, "raman_active": true, "kinetic_energy": "O 70%, Se 23%"}, {"frequency_cm-1": 138, "symmetry": "B3 (∥ a)", "relative_intensity": 0, "raman_active": true, "kinetic_energy": "O 79%, Se 15%"}, {"frequency_cm-1": 147, "symmetry": "B1 (∥ c)", "relative_intensity": 0, "raman_active": true, "kinetic_energy": "O 72%, Se 21%"}, {"frequency_cm-1": 162, "symmetry": "A", "relative_intensity": null, "raman_active": true, "kinetic_energy": "O 65%, Se 30%"}, {"frequency_cm-1": 170, "symmetry": "B1 (∥ c)", "relative_intensity": 0, "raman_active": true, "kinetic_energy": "O 51%, Se 45%"}, {"frequency_cm-1": 177, "symmetry": "B2 (∥ b)", "relative_intensity": 0, "raman_active": true, "kinetic_energy": "O 68%, Se 27%"}, {"frequency_cm-1": 187, "symmetry": "B3 (∥ a)", "relative_intensity": 0, "raman_active": true, "kinetic_energy": "O 75%, Se 20%", "motion": "shifts H₂O groups"}, {"frequency_cm-1": 195, "symmetry": "A", "relative_intensity": null, "raman_active": true, "kinetic_energy": "O 63%, Se 34%"}, {"frequency_cm-1": 217, "symmetry": "B1 (∥ c)", "relative_intensity": 0, "raman_active": true, "kinetic_energy": "O 56%, Se 38%"}, {"frequency_cm-1": 219, "symmetry": "B2 (∥ b)", "relative_intensity": 0, "raman_active": true, "kinetic_energy": "O 73%, Se 20%"}, {"frequency_cm-1": 222, "symmetry": "A", "relative_intensity": null, "raman_active": true, "kinetic_energy": "O 70%, Se 26%"}, {"frequency_cm-1": 240, "symmetry": "B3 (∥ a)", "relative_intensity": 1, "raman_active": true, "kinetic_energy": "O 59%, Se 35%"}, {"frequency_cm-1": 258, "symmetry": "B1 (∥ c)", "relative_intensity": 0, "raman_active": true, "kinetic_energy": "O 89%"}, {"frequency_cm-1": 261, "symmetry": "B2 (∥ b)", "relative_intensity": 0, "raman_active": true, "kinetic_energy": "O 61%, Se 31%"}, {"frequency_cm-1": 268, "symmetry": "A", "relative_intensity": null, "raman_active": true, "kinetic_energy": "O 85%", "motion": "shifts H₂O groups"}, {"frequency_cm-1": 272, "symmetry": "B3 (∥ a)", "relative_intensity": 0, "raman_active": true, "kinetic_energy": "O 81%"}, {"frequency_cm-1": 292, "symmetry": "B2 (∥ b)", "relative_intensity": 3, "raman_active": true, "kinetic_energy": "O 86%"}, {"frequency_cm-1": 306, "symmetry": "A", "relative_intensity": null, "raman_active": true, "kinetic_energy": "O 73%, Se 15%"}, {"frequency_cm-1": 309, "symmetry": "B1 (∥ c)", "relative_intensity": 0, "raman_active": true, "kinetic_energy": "O 71%, Be 16%"}, {"frequency_cm-1": 318, "symmetry": "B1 (∥ c)", "relative_intensity": 1, "raman_active": true, "kinetic_energy": "O 79%"}, {"frequency_cm-1": 328, "symmetry": "B3 (∥ a)", "relative_intensity": 0, "raman_active": true, "kinetic_energy": "O 82%"}, {"frequency_cm-1": 338, "symmetry": "B3 (∥ a)", "relative_intensity": 0, "raman_active": true, "kinetic_energy": "O 80%"}, {"frequency_cm-1": 345, "symmetry": "A", "relative_intensity": null, "raman_active": true, "kinetic_energy": "O 93%"}, {"frequency_cm-1": 354, "symmetry": "A", "relative_intensity": null, "raman_active": true, "kinetic_energy": "O 77%, Be 15%"}, {"frequency_cm-1": 365, "symmetry": "B2 (∥ b)", "relative_intensity": 0, "raman_active": true, "kinetic_energy": "O 77%"}, {"frequency_cm-1": 387, "symmetry": "B2 (∥ b)", "relative_intensity": 14, "raman_active": true, "kinetic_energy": "O 79%"}, {"frequency_cm-1": 387, "symmetry": "B1 (∥ c)", "relative_intensity": 0, "raman_active": true, "kinetic_energy": "O 83%"}, {"frequency_cm-1": 408, "symmetry": "B3 (∥ a)", "relative_intensity": 4, "raman_active": true, "kinetic_energy": "O 67%, Se 17%"}, {"frequency_cm-1": 441, "symmetry": "A", "relative_intensity": null, "raman_active": true, "kinetic_energy": "O 83%"}, {"frequency_cm-1": 448, "symmetry": "B3 (∥ a)", "relative_intensity": 0, "raman_active": true, "kinetic_energy": "O 84%"}, {"frequency_cm-1": 451, "symmetry": "B2 (∥ b)", "relative_intensity": 1, "raman_active": true, "kinetic_energy": "O 86%"}, {"frequency_cm-1": 460, "symmetry": "B1 (∥ c)", "relative_intensity": 3, "raman_active": true, "kinetic_energy": "O 94%"}, {"frequency_cm-1": 463, "symmetry": "B3 (∥ a)", "relative_intensity": 0, "raman_active": true, "kinetic_energy": "O 89%"}, {"frequency_cm-1": 503, "symmetry": "B2 (∥ b)", "relative_intensity": 2, "raman_active": true, "kinetic_energy": "O 78%"}, {"frequency_cm-1": 524, "symmetry": "A", "relative_intensity": null, "raman_active": true, "kinetic_energy": "O 75%"}, {"frequency_cm-1": 544, "symmetry": "B1 (∥ c)", "relative_intensity": 5, "raman_active": true, "kinetic_energy": "O 77%"}, {"frequency_cm-1": 636, "symmetry": "B1 (∥ c)", "relative_intensity": 2, "raman_active": true, "kinetic_energy": "H 46%, Be 30%, O 18%"}, {"frequency_cm-1": 638, "symmetry": "B2 (∥ b)", "relative_intensity": 27, "raman_active": true, "kinetic_energy": "H 51%, O 28%"}, {"frequency_cm-1": 641, "symmetry": "A", "relative_intensity": null, "raman_active": true, "kinetic_energy": "H 49%, O 31%"}, {"frequency_cm-1": 647, "symmetry": "B3 (∥ a)", "relative_intensity": 6, "raman_active": true, "kinetic_energy": "H 52%, Be 31%"}, {"frequency_cm-1": 678, "symmetry": "B3 (∥ a)", "relative_intensity": 4, "raman_active": true, "kinetic_energy": "H 40%, Be 28%, O 24%"}, {"frequency_cm-1": 678, "symmetry": "A", "relative_intensity": null, "raman_active": true, "kinetic_energy": "Be 48%, O 32%", "motion": "stretches Be–O"}, {"frequency_cm-1": 685, "symmetry": "B1 (∥ c)", "relative_intensity": 44, "raman_active": true, "kinetic_energy": "Be 57%, H 24%, O 16%", "motion": "stretches Be–O"}, {"frequency_cm-1": 691, "symmetry": "B2 (∥ b)", "relative_intensity": 8, "raman_active": true, "kinetic_energy": "Be 51%, H 27%, O 16%", "motion": "stretches Be–O"}, {"frequency_cm-1": 704, "symmetry": "A", "relative_intensity": null, "raman_active": true, "kinetic_energy": "Be 69%, O 25%", "motion": "stretches Be–O"}, {"frequency_cm-1": 704, "symmetry": "B1 (∥ c)", "relative_intensity": 0, "raman_active": true, "kinetic_energy": "H 47%, Be 33%, O 17%"}, {"frequency_cm-1": 713, "symmetry": "B2 (∥ b)", "relative_intensity": 0, "raman_active": true, "kinetic_energy": "Be 60%, O 27%", "motion": "stretches Be–O"}, {"frequency_cm-1": 723, "symmetry": "A", "relative_intensity": null, "raman_active": true, "kinetic_energy": "H 41%, O 29%, Be 24%"}, {"frequency_cm-1": 732, "symmetry": "B1 (∥ c)", "relative_intensity": 15, "raman_active": true, "kinetic_energy": "O 78%", "motion": "stretches Se–O"}, {"frequency_cm-1": 733, "symmetry": "B2 (∥ b)", "relative_intensity": 36, "raman_active": true, "kinetic_energy": "O 64%, H 18%", "motion": "stretches Se–O"}, {"frequency_cm-1": 741, "symmetry": "A", "relative_intensity": null, "raman_active": true, "kinetic_energy": "H 41%, Be 37%, O 20%"}, {"frequency_cm-1": 745, "symmetry": "B3 (∥ a)", "relative_intensity": 31, "raman_active": true, "kinetic_energy": "Be 57%, O 33%", "motion": "stretches Be–O"}, {"frequency_cm-1": 749, "symmetry": "B2 (∥ b)", "relative_intensity": 3, "raman_active": true, "kinetic_energy": "Be 44%, H 31%, O 24%", "motion": "stretches Be–O"}, {"frequency_cm-1": 754, "symmetry": "B3 (∥ a)", "relative_intensity": 4, "raman_active": true, "kinetic_energy": "O 76%", "motion": "stretches Se–O"}, {"frequency_cm-1": 769, "symmetry": "A", "relative_intensity": null, "raman_active": true, "kinetic_energy": "O 75%", "motion": "stretches Se–O and Be–O"}, {"frequency_cm-1": 771, "symmetry": "B1 (∥ c)", "relative_intensity": 19, "raman_active": true, "kinetic_energy": "H 80%", "motion": "turns H₂O groups"}, {"frequency_cm-1": 774, "symmetry": "A", "relative_intensity": null, "raman_active": true, "kinetic_energy": "H 49%, O 33%, Be 16%"}, {"frequency_cm-1": 776, "symmetry": "B3 (∥ a)", "relative_intensity": 4, "raman_active": true, "kinetic_energy": "H 87%", "motion": "turns H₂O groups"}, {"frequency_cm-1": 779, "symmetry": "B3 (∥ a)", "relative_intensity": 12, "raman_active": true, "kinetic_energy": "Be 63%, O 27%", "motion": "stretches Be–O"}, {"frequency_cm-1": 782, "symmetry": "B2 (∥ b)", "relative_intensity": 1, "raman_active": true, "kinetic_energy": "H 57%, O 27%", "motion": "turns H₂O groups"}, {"frequency_cm-1": 794, "symmetry": "B1 (∥ c)", "relative_intensity": 7, "raman_active": true, "kinetic_energy": "Be 69%, O 27%", "motion": "stretches Be–O"}, {"frequency_cm-1": 822, "symmetry": "B1 (∥ c)", "relative_intensity": 3, "raman_active": true, "kinetic_energy": "O 80%", "motion": "stretches Se–O"}, {"frequency_cm-1": 827, "symmetry": "B3 (∥ a)", "relative_intensity": 0, "raman_active": true, "kinetic_energy": "O 72%", "motion": "stretches Se–O"}, {"frequency_cm-1": 851, "symmetry": "B2 (∥ b)", "relative_intensity": 0, "raman_active": true, "kinetic_energy": "O 69%, H 18%", "motion": "stretches Se–O"}, {"frequency_cm-1": 859, "symmetry": "B1 (∥ c)", "relative_intensity": 4, "raman_active": true, "kinetic_energy": "O 52%, H 36%"}, {"frequency_cm-1": 864, "symmetry": "B3 (∥ a)", "relative_intensity": 0, "raman_active": true, "kinetic_energy": "H 50%, O 44%"}, {"frequency_cm-1": 876, "symmetry": "A", "relative_intensity": null, "raman_active": true, "kinetic_energy": "O 71%, H 18%", "motion": "stretches Se–O"}, {"frequency_cm-1": 878, "symmetry": "B2 (∥ b)", "relative_intensity": 6, "raman_active": true, "kinetic_energy": "H 66%, Be 21%", "motion": "turns H₂O groups"}, {"frequency_cm-1": 892, "symmetry": "A", "relative_intensity": null, "raman_active": true, "kinetic_energy": "H 67%, O 19%", "motion": "turns H₂O groups"}, {"frequency_cm-1": 906, "symmetry": "B2 (∥ b)", "relative_intensity": 0, "raman_active": true, "kinetic_energy": "O 68%, Be 15%", "motion": "stretches Se–O and Be–O"}, {"frequency_cm-1": 942, "symmetry": "B3 (∥ a)", "relative_intensity": 4, "raman_active": true, "kinetic_energy": "O 35%, Be 33%, H 31%", "motion": "stretches Be–O"}, {"frequency_cm-1": 971, "symmetry": "B1 (∥ c)", "relative_intensity": 3, "raman_active": true, "kinetic_energy": "H 42%, Be 31%, O 27%", "motion": "stretches Be–O"}, {"frequency_cm-1": 1695, "symmetry": "B1 (∥ c)", "relative_intensity": 2, "raman_active": true, "kinetic_energy": "H 93%", "motion": "bends H₂O groups"}, {"frequency_cm-1": 1696, "symmetry": "A", "relative_intensity": null, "raman_active": true, "kinetic_energy": "H 93%", "motion": "bends H₂O groups"}, {"frequency_cm-1": 1700, "symmetry": "B2 (∥ b)", "relative_intensity": 10, "raman_active": true, "kinetic_energy": "H 93%", "motion": "bends H₂O groups"}, {"frequency_cm-1": 1702, "symmetry": "B3 (∥ a)", "relative_intensity": 6, "raman_active": true, "kinetic_energy": "H 93%", "motion": "bends H₂O groups"}, {"frequency_cm-1": 3144, "symmetry": "A", "relative_intensity": null, "raman_active": true, "kinetic_energy": "H 93%", "motion": "stretches O–H"}, {"frequency_cm-1": 3154, "symmetry": "B3 (∥ a)", "relative_intensity": 95, "raman_active": true, "kinetic_energy": "H 93%", "motion": "stretches O–H"}, {"frequency_cm-1": 3163, "symmetry": "B1 (∥ c)", "relative_intensity": 64, "raman_active": true, "kinetic_energy": "H 94%", "motion": "stretches O–H"}, {"frequency_cm-1": 3177, "symmetry": "B2 (∥ b)", "relative_intensity": 4, "raman_active": true, "kinetic_energy": "H 94%", "motion": "stretches O–H"}, {"frequency_cm-1": 3356, "symmetry": "A", "relative_intensity": null, "raman_active": true, "kinetic_energy": "H 94%", "motion": "stretches O–H"}, {"frequency_cm-1": 3362, "symmetry": "B2 (∥ b)", "relative_intensity": 100, "raman_active": true, "kinetic_energy": "H 94%", "motion": "stretches O–H"}, {"frequency_cm-1": 3372, "symmetry": "B1 (∥ c)", "relative_intensity": 0, "raman_active": true, "kinetic_energy": "H 94%", "motion": "stretches O–H"}, {"frequency_cm-1": 3374, "symmetry": "B3 (∥ a)", "relative_intensity": 0, "raman_active": true, "kinetic_energy": "H 94%", "motion": "stretches O–H"}]}, "ground_state": {"method": "r²SCAN", "program": "dft", "energy_above_hull_meV_per_atom": 0, "magnetic_order": "none"}, "notes_on_the_results": {"notes": ["The second strongest line, at 3154 cm⁻¹, is 95% as strong as the strongest, so a small error could make them change places.", "The Born charges, as means over directions and each element's atoms, are 2.07 for Be, 0.71 for H, 2.61 for Se and −1.53 for O. A line's dipole needn't follow from the mean Born charges, since their principal values run from 0.30 to 1.52 for H, from 1.86 to 3.12 for Se and from −2.63 to −0.84 for O."]}, "run_times": {"this_property": ["r²SCAN DFPT Γ-point phonons, permittivity and Born charges with their ground state (32 atoms, 36 k-points, further k-points of its own for the field's response): 80 s on 16 vCPUs (AMD EPYC)."]}}